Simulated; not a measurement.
{"formula": "ZrBe5", "space_group": "P6/mmm", "property": "electric field gradients and quadrupole couplings", "method": {"name": "r²SCAN", "program": "dft", "known_error": "In our tests on 74 crystals, 83 quadrupole couplings of various elements lay typically 10% from the measured ones, and within 25% four times in five, though small ones can be far off."}, "notes": ["The gradients are for atoms at rest. Vzz is the tensor's principal value of largest size. A coupling is the size of eQVzz/h, for the isotope's tabulated quadrupole moment Q (Stone, IAEA, INDC(NDS)-0833, 2021). A site's number counts its element's sites in the structure's order."], "caution": "Some of these results are doubtful; see the notes after them.", "values": {"sites": {"Zr": {"Vzz_1e21_V_per_m2": 1.22, "asymmetry": 0.0, "isotope": "91Zr", "quadrupole_coupling_size_MHz": 5.2, "highest_NQR_line_MHz": 1.56}, "Be1": {"Vzz_1e21_V_per_m2": -0.15, "asymmetry": 0.0, "Vzz_axis": "along c", "isotope": "9Be", "quadrupole_coupling_size_MHz": 0.186, "highest_NQR_line_MHz": 0.093}, "Be2": {"Vzz_1e21_V_per_m2": -0.12, "asymmetry": 0.01, "Vzz_axis": "at right angles to c", "isotope": "9Be", "quadrupole_coupling_size_MHz": 0.152, "highest_NQR_line_MHz": 0.076}}}, "structure": {"cell": {"a": 4.566, "c": 3.456}, "sites": [["Zr", "1a", 0, 0, 0], ["Be", "2c", "1/3", "2/3", 0], ["Be", "3g", 0.5, 0, 0.5]], "relaxed_in": "r²SCAN", "starting_structure": "a calculated one from the Materials Project"}, "ground_state": {"method": "r²SCAN", "program": "dft", "energy_above_hull_meV_per_atom": 0, "magnetic_order": "none"}, "notes_on_the_results": {"notes": ["At Zr, a coarser mesh of k-points may change the gradient by up to a quarter, or by 0.04 × 10²¹ V/m² where it is small."]}, "run_times": {"this_property": ["r²SCAN single point with electric field gradients, 2 runs (6 atoms): 7 s (3,528 k-points) and 10 s (7,776 k-points) on 4 vCPUs (AMD EPYC)."]}}